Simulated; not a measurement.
{"formula": "K3AtBr2", "space_group": "P-3m1", "property": "spin–orbit splittings at the band edges", "method": {"name": "r²SCAN with spin–orbit coupling", "program": "dft", "known_error": "In our tests on 11 semiconductors with no atom heavier than tellurium, r²SCAN's split-off energies were typically 5% under the measured ones (in Carrier and Wei, arXiv:cond-mat/0403409), while its gaps are usually too narrow, and its spin splittings have had only one test against measurement (Sakano et al., arXiv:1205.3005)."}, "notes": ["The bands, and so the gap, were made self-consistent with spin–orbit coupling, with no atom moved.", "The crystal has an inversion, which with time reversal keeps every level twofold, so no band's spins are split.", "The remaining notes are on the crystal's structure and ground state.", "Nearly all the compounds of At from which the hull is built are copies of like elements' compounds, so a missing competing phase is likelier than usual.", "Spin–orbit coupling, left out unless a result names it, is strong in At. In our r²SCAN tests it raised four astatides' formation energies by 0.2 eV per At atom, lowered KAtF₄'s by as much, and narrowed the astatides' gaps by up to 0.9 eV.", "The gap in r²SCAN+rVV10 is typically 20 to 30% too narrow, by our tests.", "With spin–orbit coupling a gap in r²SCAN+rVV10 is usually too narrow, so it needn't be nearer the real one than the gap without."], "structure": {"cell": {"a": 4.77, "c": 11.718}, "sites": [["K", "1a", 0, 0, 0], ["K", "2d", "1/3", "2/3", 0.3105], ["At", "1b", 0, 0, 0.5], ["Br", "2d", "1/3", "2/3", 0.8448]], "relaxed_in": "r²SCAN+rVV10", "starting_structure": "a guess, made by putting other elements into another crystal's structure, with its cell estimated from like compounds, by learned potentials and a fit to DFT's volumes"}, "values": {"r²SCAN_gap_without_the_coupling_eV": 3.7, "r²SCAN_gap_with_the_coupling_eV": 2.86, "valence_top_at": "Γ", "conduction_bottom_at": "Γ", "valence_spin_splitting_meV": 0, "valence_spin_splitting_coefficient_α_eV_Å": 0, "conduction_spin_splitting_meV": 0, "conduction_spin_splitting_coefficient_α_eV_Å": 0}, "ground_state": {"method": "r²SCAN+rVV10", "program": "dft", "energy_above_hull_meV_per_atom": 9, "magnetic_order": "none"}, "notes_on_the_results": {"notes": ["Without the coupling, the valence edge at Γ has three levels within 773 meV. With it, the second pair of levels there lies 696 meV lower than the first, and the third 2.17 eV lower. The closest fit to one threefold level has a split-off energy of 1.70 eV. That doesn't count as a value, since levels so far apart may be unrelated, and fit by chance.", "Without the coupling, the conduction edge isn't a threefold level that lies clear of the other bands, so it gets no split-off energy."]}, "run_times": {"this_property": ["r²SCAN single point, 2 runs (6 atoms): 5 s (50 k-points) and 12 s (243 k-points) on 4 vCPUs (Intel Xeon).", "r²SCAN single point with band energies, 2 runs (6 atoms, 50 k-points): 6 s (bands at 3 k-points) and 12 s (bands at 51 k-points) on 4 vCPUs (Intel Xeon).", "r²SCAN+SOC single point with band energies (6 atoms, 50 k-points, with a search for the band edges over many further k-points): 55 s on 16 vCPUs (Intel Xeon).", "Together these used 17 vCPU-minutes."]}}